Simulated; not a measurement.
{"formula": "BaCaMgAsP", "space_group": "Cmc2_1", "property": "point defect", "of": {"defect": "Ba vacancy"}, "method": {"name": "r²SCAN+rVV10 supercell at one k-point, searched from several starting structures in PBEsol, corrected for its size, and set against HSE06's band edges", "program": "VASP 6.6.1, with our DFT code for the band edges and the permittivity, and pydefect 0.10.1 for the correction"}, "notes": ["Charges from +2 to −2 were calculated, in a supercell of 50 atoms whose images lie 11.3 Å apart. There, at one mean-value k-point, away from Γ, VASP relaxed 21 defect structures with PBEsol, and then, with r²SCAN+rVV10, the best at each charge that the defect held. A relaxation stops, often at its first step in the second functional, once it is predicted to gain under 4 meV more in the first or 8 meV in the second, and that gain is counted. One that runs out of steps may have up to 50 meV left. The size correction (after Kumagai and Oba) uses a static permittivity of 14.7 to 17.4 by axis.", "At a charge of 0 or above, the vacancy's holes can bond the anions around it in many ways. So further starting structures brought those anions together, or moved one towards the empty site. The most promising new structures, if any, were also relaxed in r²SCAN+rVV10, and count where it finds them clearly lower. A still lower one isn't ruled out.", "Only the nearest neighbours are listed, so longer bonds may be left out."], "caution": "Some of these results are doubtful; see the notes after them.", "structure": {"cell": {"a": 4.394, "b": 17.381, "c": 7.118}, "sites": [["Ba", "4a", 0, 0.2018, 0], ["Ca", "4a", 0, 0.0287, 0.309], ["Mg", "4a", 0, 0.4066, 0.1412], ["As", "4a", 0, 0.4443, 0.5171], ["P", "4a", 0, 0.1613, 0.5511]], "relaxed_in": "r²SCAN+rVV10", "starting_structure": "a calculated one from the Open Quantum Materials Database"}, "values": {"host_band_gap_eV": 1.31, "stable_charges": [0, -1, -2], "transition_levels": [{"charges": "0/-1", "above_valence_band_eV": 0.02, "below_conduction_band_eV": 1.29, "kind": "shallow acceptor"}, {"charges": "-1/-2", "above_valence_band_eV": 0.09, "below_conduction_band_eV": 1.22, "kind": "shallow acceptor"}], "formation_energy_with_fermi_level_at_valence_band_top_eV": {"+2": 3.52, "0": 3.14, "-1": 3.16, "-2": 3.25}, "formation_energy_with_fermi_level_in_mid_gap_eV": 1.94, "growth_for_these_energies": {"favours_the_defect": "most", "chemical_potentials_from_elements_at_0_K_eV": {"Ba": -1.92}, "in_equilibrium_with": ["solid BaCaMgP₂ from OQMD", "solid Ba₃P₄ from the Materials Project", "solid CaP from the Materials Project", "solid CaMg₂P₂ (structure by analogy)"]}, "opposite_growth": {"chemical_potentials_from_elements_at_0_K_eV": {"Ba": -0.38}, "in_equilibrium_with": ["solid BaCaMgAs₂ from OQMD", "solid Ba₂₀As₁₃ from the Materials Project", "solid Ba₂Mg₁₇ from the Materials Project", "solid BaCa₂As₂ (structure by analogy)"], "adds_to_formation_energy_eV": 1.54}}, "ground_state": {"method": "r²SCAN+rVV10", "program": "our DFT code", "energy_above_hull_meV_per_atom": 4, "magnetic_order": "none"}, "notes_on_the_results": {"notes": ["Aligned by the mean electrostatic potential, HSE06's valence-band top lies 0.21 eV below r²SCAN+rVV10's, and its conduction-band bottom 0.11 eV above r²SCAN+rVV10's, whose gap is 1.00 eV with the supercell's settings. Unless it is said below, a deep level stays put while those edges move, so its depth changes by that edge's shift.", "The level (0/−1) is shallow: no deeper state of its hole was found by a search that began in PBEsol, and a hydrogen-like model with a calculated band mass of 0.44 free-electron masses binds it by roughly 0.023 eV. The level (−1/−2) is shallow: no deeper state of its hole was found by a search that began in PBEsol, and a hydrogen-like model with a calculated band mass of 0.44 free-electron masses binds it by roughly 0.091 eV. No positive state was found to be stable in the gap (though the crossing (+2/−2) lies only 0.07 eV inside the valence band).", "At a charge of −2, its 3 nearest P (at first 3.26 Å away) move about 0.15 Å outwards, its 2 nearest As (at first 3.36 Å away) move about 0.05 Å outwards, its 3 nearest Mg (at first 3.70 to 3.86 Å away) move about 0.1 Å inwards, and its nearest Ca (at first 3.73 Å away) moves about 0.3 Å inwards.", "At a charge of +2 it or the atoms near it can rearrange, but the best such structure that was found misses being stable by 0.38 eV where it comes nearest: one As atom nearby moves 2.7 Å, into the empty site, and then has 1 P at 2.41 Å and 1 As at 2.57 Å.", "These energies put the crystal 4 meV per atom above its competing phases of other formulas, which is within the functional's error, so it is taken as level with them, which narrows the chemical potentials' range or fixes them.", "With the Fermi level at the valence-band top, the formation energy is 4.10 eV at a charge of +1. By these runs that charge is never stable, and in a larger cell the defect may not keep it.", "The remaining notes are on the crystal's structure and ground state.", "At its size, the gap in r²SCAN+rVV10 is typically 20 to 40% too narrow, by our tests, and can be under half the real one."], "on_the_method": {"known_error": "This sort of defect wasn't checked systematically, but donors' levels deeper than 0.1 eV were 0.4 eV from measured ones on average, and anion vacancies' 0.6 eV; formation energies were 0.5 eV off for Schottky and Frenkel pairs, nearly all in halides, and a like calculation of neutral oxygen vacancies was 0.8 eV off."}}, "run_times": {"this_property": ["Our DFT code, r²SCAN single point, 2 runs (10 atoms): 15 s (40 k-points) and 27 s (162 k-points) on 4 vCPUs (AMD EPYC).", "Our DFT code, r²SCAN single point with band energies, 2 runs (10 atoms, 40 k-points): 12 s (bands at 8 k-points) and 29 s (bands at 63 k-points) on 4 vCPUs (AMD EPYC).", "Our DFT code, HSE06 single point with band energies (10 atoms, 48 k-points, bands at 2 k-points): 2.2 min on 16 vCPUs (Intel Xeon).", "Our DFT code, r²SCAN single point with band energies (10 atoms, 80 k-points, bands at 4 k-points): 15 s on 4 vCPUs (Intel Xeon).", "Our DFT code, r²SCAN DFPT Γ-point phonons, permittivity and Born charges with their ground state (10 atoms, 120 k-points, further k-points of its own for the field's response): 2.9 min on 16 vCPUs (Intel Xeon).", "pydefect, finite-size charge corrections, 16 runs: 2 to 3 s each on 4 vCPUs, summing to 42 s.", "Its runs, timed or not, include those on the perfect crystal, and any on an element, but not those behind its hull of competing phases."]}}